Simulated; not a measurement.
{"material": "amorphous In₈₂Sn₁₈ oxide", "family": "amorphous oxide semiconductors", "design": {"base": "In", "second": "Sn", "second_percent": 18, "third": null, "third_percent": 0, "fourth": null, "fourth_percent": 0}, "nominal_atomic_percent": {"In": 31.66, "O": 61.39, "Sn": 6.95}, "method": "One cell of this glass, which learned potentials quenched from the melt and DFT then relaxed. One cell's values scatter about the glass's. Springs kept the hot anions from pairing. So fast a quench leaves more disorder than a real glass has, and the composition may really crystallise or unmix. VASP then calculated the cells in r²SCAN+rVV10 at one k-point, without spin. A cell counts as relaxed if no force is over 0.15 eV/Å. A learned potential proposes how the ions follow a strain or a field, and directions in which it slides are pinned. That can leave one cell's modulus a fifth too high. The moduli are Voigt's averages, an upper bound. Neighbours are counted within 1.32 times the cation's usual distance to its three nearest anions, and their means are over the cations. The mean bond length averages each kind of bond's median. The formation energy is from the elements' crystals and molecules, whose runs had their own cutoff and k-meshes, with no correction. The electrons' responses are plain r²SCAN's. ε∞ is from our DFT code, by perturbation theory on a 3×3×3 mesh, with the cells as VASP had relaxed them. The ions' part of κ is VASP's, with Born charges from a finite field at one k-point. The spectrum is VASP's, of independent electrons on a 3×3×3 mesh, with the empty bands raised by HSE06's shift. Tauc's line is fitted where α is 30,000 to 200,000 per cm, and no gap is given where it ends well below the cells' lowest transitions. The index is at 633 nm, from our DFT code's ε∞, with that spectrum's dispersion.", "check_against_measurements": {"summary": "Against measurements on dense films and bulk glasses of oxides and oxynitrides, this method's mean error, and its root-mean-square error in a change, were: density 1% low and 5% (45 cases); Young's modulus 18% low and 21% (29 cases); index 1% high and 3% (34 cases); dielectric constant κ 3% low and 37% (76 cases); Tauc gap 13% low and 23% (31 cases, and 1 with no value). Over amorphous materials of all sorts, they were 1% high and 2% for 50 bond lengths, and 1% high and 13% for 53 coordination numbers. No formation energy or thermal conductivity was compared. Those cases had ε∞ from VASP's finite field at one k-point, so the index and κ with our DFT code's ε∞ haven't been compared with measurements.", "properties": {"density": {"bar": "met", "least_change_taken_as_resolved": "12%"}, "Young's modulus": {"bar": "missed, with an error in a change of 21% (23% among films), against a bar of 11% and 64% for predicting no change", "least_change_taken_as_resolved": "26%"}, "refractive index": {"bar": "missed, with an error in a change of 4.1% among films, against a bar of 3.5% and 19% for predicting no change", "least_change_taken_as_resolved": "7%"}, "dielectric constant κ": {"bar": "missed, with an error in a change of 37% (45% among films), against a bar of 15% and 90% for predicting no change", "least_change_taken_as_resolved": "57%"}, "mean bond length": {"bar": "missed, with an error in a change of 2.7% among films, against a bar of 2% and 22% for predicting no change", "least_change_taken_as_resolved": "4%"}, "mean coordination number": {"bar": "missed, with an error in a change of 13% (15% among films), against a bar of 10% and 69% for predicting no change", "least_change_taken_as_resolved": "17%"}}}, "atoms_in_the_cell": {"In": 32, "O": 62, "Sn": 7}, "density_g_per_cm3": 6.913, "youngs_modulus_gpa": 115.833, "mean_coordination": 5.641, "mean_bond_length_angstrom": 2.136, "formation_energy_ev_per_atom": -1.804, "static_dielectric_constant": 15.901, "refractive_index": 2.193, "bulk_modulus_gpa": 114.554, "shear_modulus_gpa": 43.498, "electronic_dielectric_constant": 4.504, "hse06_gap_between_levels_at_gamma_ev": 2.24, "failures": [], "structure_from_the_learned_potential": {"cubic_cell_side_angstrom": 11.002, "positions_angstrom": {"In": [[0.633, 0.495, 4.686], [0.316, 9.035, 2.195], [6.6, 7.947, 10.694], [3.178, 8.667, 4.614], [5.51, 8.535, 7.211], [2.116, 3.029, 6.163], [0.404, 7.244, 5.565], [7.493, 4.695, 1.385], [10.286, 6.092, 1.84], [6.994, 5.073, 8.44], [4.947, 2.712, 7.812], [10.365, 3.674, 3.996], [6.42, 10.564, 2.308], [1.097, 0.385, 10.87], [5.323, 2.987, 3.331], [9.946, 4.67, 7.1], [2.532, 6.55, 7.76], [7.929, 5.413, 4.827], [9.853, 3.659, 10.472], [10.964, 7.024, 9.727], [5.782, 7.417, 2.767], [4.438, 4.877, 0.156], [4.683, 0.394, 5.399], [7.456, 0.239, 7.863], [2.617, 5.891, 3.125], [2.722, 7.897, 0.131], [4.669, 5.368, 5.615], [2.025, 9.922, 8.026], [8.934, 10.256, 10.43], [9.172, 1.468, 1.872], [6.406, 2.044, 10.922], [8.573, 7.892, 7.669]], "O": [[6.843, 9.897, 9.671], [10.775, 2.851, 1.489], [2.103, 9.631, 1.205], [0.197, 10.545, 9.033], [2.793, 0.024, 9.756], [4.581, 9.25, 2.658], [2.552, 10.66, 4.104], [0.452, 2.204, 9.777], [6.108, 6.202, 0.935], [6.787, 7.123, 8.81], [8.921, 0.971, 9.177], [3.369, 3.873, 3.107], [10.372, 10.694, 0.933], [9.706, 8.344, 5.949], [1.231, 0.553, 6.705], [4.941, 9.408, 5.367], [7.355, 9.378, 6.931], [5.763, 1.207, 9.058], [9.083, 5.603, 0.235], [9.686, 7.826, 2.78], [4.914, 0.359, 0.706], [5.731, 3.87, 9.697], [4.572, 8.584, 10.441], [5.898, 4.253, 6.879], [6.514, 1.22, 6.245], [10.621, 9.898, 3.95], [4.216, 6.847, 4.097], [9.257, 0.702, 6.525], [4.49, 6.826, 7.092], [7.303, 7.424, 4.304], [3.442, 6.372, 1.284], [2.747, 3.479, 0.387], [8.232, 2.921, 0.514], [3.121, 5.381, 9.432], [0.41, 4.955, 9.995], [4.056, 2.296, 5.803], [8.854, 4.876, 2.957], [7.679, 0.419, 0.848], [7.074, 8.68, 1.589], [2.58, 5.115, 6.005], [9.866, 1.551, 3.848], [2.897, 2.788, 8.176], [0.572, 7.414, 0.728], [8.219, 5.987, 6.847], [8.738, 3.466, 5.48], [6.033, 4.828, 4.07], [9.318, 8.319, 9.581], [8.786, 4.006, 8.702], [4.265, 10.077, 7.88], [1.222, 2.562, 4.253], [5.676, 3.488, 1.32], [2.027, 8.364, 6.444], [7.309, 2.133, 3.272], [1.85, 8.029, 9.226], [4.879, 0.898, 3.305], [7.74, 10.542, 4.0], [0.829, 4.891, 2.682], [1.508, 7.628, 3.725], [10.432, 5.452, 5.141], [0.227, 6.393, 7.645], [0.239, 3.039, 7.179], [1.996, 1.153, 1.7]], "Sn": [[1.742, 3.079, 2.139], [4.743, 10.51, 9.83], [8.78, 8.866, 4.258], [8.139, 1.516, 5.003], [1.914, 3.728, 9.595], [10.65, 1.214, 7.97], [3.434, 10.858, 2.21]]}}, "structure_relaxed_by_dft": {"cubic_cell_side_angstrom": 10.971, "positions_angstrom": {"In": [[0.628, 0.497, 4.673], [0.309, 9.009, 2.197], [6.6, 7.912, 10.67], [3.178, 8.645, 4.593], [5.509, 8.506, 7.174], [2.117, 3.015, 6.133], [0.406, 7.233, 5.538], [7.45, 4.661, 1.414], [10.238, 6.077, 1.833], [6.982, 5.059, 8.423], [4.971, 2.699, 7.763], [10.337, 3.671, 3.988], [6.394, 10.519, 2.312], [1.097, 0.378, 10.841], [5.285, 2.97, 3.344], [9.928, 4.664, 7.085], [2.524, 6.541, 7.734], [7.89, 5.394, 4.828], [9.814, 3.641, 10.446], [10.942, 7.008, 9.704], [5.765, 7.373, 2.768], [4.426, 4.856, 0.155], [4.662, 0.383, 5.399], [7.437, 0.236, 7.848], [2.599, 5.874, 3.122], [2.723, 7.874, 0.134], [4.653, 5.352, 5.592], [2.023, 9.897, 7.99], [8.904, 10.225, 10.415], [9.146, 1.451, 1.873], [6.379, 2.025, 10.902], [8.561, 7.872, 7.661]], "O": [[6.831, 9.861, 9.635], [10.743, 2.832, 1.466], [2.09, 9.609, 1.196], [0.187, 10.496, 8.998], [2.787, 0.016, 9.718], [4.541, 9.19, 2.626], [2.546, 10.636, 4.103], [0.461, 2.187, 9.741], [6.087, 6.18, 0.935], [6.768, 7.106, 8.782], [8.897, 0.979, 9.166], [3.353, 3.864, 3.096], [10.343, 10.666, 0.947], [9.688, 8.334, 5.947], [1.245, 0.564, 6.686], [4.963, 9.369, 5.321], [7.353, 9.357, 6.892], [5.752, 1.2, 9.033], [9.026, 5.579, 0.232], [9.642, 7.801, 2.79], [4.889, 0.36, 0.699], [5.718, 3.853, 9.659], [4.572, 8.556, 10.407], [5.91, 4.253, 6.831], [6.481, 1.239, 6.249], [10.579, 9.88, 3.939], [4.196, 6.824, 4.095], [9.232, 0.697, 6.511], [4.483, 6.801, 7.074], [7.268, 7.406, 4.316], [3.427, 6.344, 1.285], [2.733, 3.461, 0.374], [8.197, 2.901, 0.524], [3.116, 5.372, 9.404], [0.401, 4.936, 9.942], [4.067, 2.322, 5.73], [8.825, 4.866, 2.963], [7.652, 0.401, 0.857], [7.062, 8.646, 1.599], [2.562, 5.109, 5.978], [9.83, 1.556, 3.843], [2.919, 2.788, 8.132], [0.569, 7.392, 0.735], [8.202, 5.975, 6.835], [8.708, 3.461, 5.482], [6.013, 4.841, 4.014], [9.281, 8.287, 9.587], [8.759, 3.965, 8.67], [4.269, 10.074, 7.82], [1.224, 2.55, 4.23], [5.632, 3.456, 1.322], [2.033, 8.349, 6.419], [7.274, 2.146, 3.274], [1.854, 8.019, 9.197], [4.871, 0.874, 3.3], [7.71, 10.532, 4.004], [0.815, 4.878, 2.664], [1.495, 7.621, 3.701], [10.422, 5.438, 5.131], [0.215, 6.398, 7.625], [0.246, 3.033, 7.155], [1.991, 1.151, 1.7]], "Sn": [[1.733, 3.071, 2.127], [4.734, 10.477, 9.79], [8.741, 8.848, 4.267], [8.108, 1.53, 5.001], [1.913, 3.716, 9.549], [10.62, 1.211, 7.951], [3.421, 10.823, 2.205]]}}, "run_times": ["r²SCAN response to a field in our DFT code, 4 runs (101 atoms): 29 to 46 s each on one H100."]}